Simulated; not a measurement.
{"formula": "AgNb3O8", "space_group": "Ibam", "property": "quasiparticle band gap", "method": {"name": "G₀W₀ from r²SCAN with the DFT code's correction for the incomplete basis, without phonons or spin–orbit coupling, but for the values that name the coupling", "program": "The DFT code, with the basis correction from", "known_error": "In our tests on 29 compounds of Ag, G₀W₀ from r²SCAN with the basis correction and the self-energy's diagonal alone missed 16 measured band gaps by 0.2 eV on average (by 7% in the median) and by 0.4 at worst, and was too wide in 4 and too narrow in 12. It lay from 0.27 eV below to 0.70 eV above the 13 measured optical gaps, which excitons can lower, and differed from them by 9% in the median. Spin–orbit coupling was included in those tests."}, "notes": ["For the gap with spin–orbit coupling, each band edge is moved as the coupling moves it in r²SCAN.", "Excitons absorb light below this gap: by some tens of meV in a covalent semiconductor, by up to several tenths of an eV in an oxide, and by 1 to 4 eV where molecular ions or separate groups, such as NO₂⁻ or VO₄³⁻, hold them.", "Coordinates of k are in the reciprocal axes of the conventional cell.", "The remaining notes are on the crystal's structure and ground state.", "The measured crystal that matches it was made under high pressure, and may be only metastable at normal pressure.", "A real form can lie above another if it is made at high pressure or temperature. DFT can also misrank two forms, as r²SCAN puts rutile above anatase, and hcp Co above bcc."], "structure": {"cell": {"a": 7.396, "b": 10.359, "c": 7.048}, "sites": [["Ag", "4a", 0, 0, 0.25], ["Nb", "4b", 0.5, 0, 0.25], ["Nb", "8j", 0.2453, 0.2338, 0], ["O", "8j", 0.0124, 0.1684, 0], ["O", "8j", 0.1097, 0.5744, 0], ["O", "16k", 0.1924, 0.3581, 0.1994]], "relaxed_in": "r²SCAN", "starting_structure": "a measured one from the Crystallography Open Database"}, "values": {"band_gap_eV": 3.47, "gap_type": "direct, or nearly so", "valence_top_at": "near k = (0, 1, 0.17)", "conduction_bottom_at": "near k = (0, 1, 0.17)", "least_direct_gap_eV": 3.47, "numerical_error_eV": 0.25, "quasiparticle_weight_at_valence_top": 0.74, "quasiparticle_weight_at_conduction_bottom": 0.78, "gap_between_the_same_states_in_r²SCAN_eV": 1.91, "gap_between_the_same_states_with_bare_exchange_eV": null, "band_gap_with_spin_orbit_eV": 3.42, "valence_top_with_spin_orbit_at": "zone-boundary point k = (0, 1, 0)", "conduction_bottom_with_spin_orbit_at": "zone-boundary point k = (0, 1, 0)", "least_direct_gap_with_spin_orbit_eV": 3.42}, "ground_state": {"method": "r²SCAN", "program": "dft", "energy_above_hull_meV_per_atom": 9, "band_gap_eV": 1.9, "magnetic_order": "none"}, "notes_on_the_results": {"notes": ["Other k-points, in another valley or along a flat band, lie so near an edge in energy that whether the gap is direct is too close to tell. Taken at face value, the valence band is about as high at a point near k = (0.75, 0, 0) as at a point near k = (0, 1, 0.17), and the conduction band is 0.13 eV higher at a point near k = (0, 0, 0.5) than at a point near k = (0, 1, 0.17).", "On 27 k-points, with the screening and the empty bands cut off at 100 eV, G₀W₀'s gap is an unconverged 3.08 eV between the final edge states. Extrapolating the mesh, from 8 and 27 points, changes that by 0.00 eV. The DFT code's own correction for the incomplete basis, taken from two further runs on that finer mesh, one without it and one with it and with the program's own choice of bands and screening cutoff, changes it by +0.39 eV. An edge lies between the mesh's points, where the correction is interpolated. The numerical error is about ±0.25 eV, mostly from the basis. The basis's share of that error isn't measured for this crystal, but is taken as 40% of the correction, and at least 0.25 eV.", "An edge lies at a k-point that only the coarser mesh has, so the gap with bare exchange isn't given.", "The compact d levels of Ag converge very slowly with the basis in GW, so where they form a band edge, the gap rests on the DFT code's correction for that basis, and may be off by a few tenths of an eV.", "As is usual, this G₀W₀ takes only the self-energy's diagonal, and linearises the quasiparticle equation. The weights Z are from the runs without the basis correction.", "The DFT code gives the quasiparticle levels and their correction for the basis, and our own scripts extrapolate them in k-points and interpolate them onto a denser mesh of k-points.", "The remaining notes are on the crystal's structure and ground state.", "The crystal lies 9 meV per atom above another structure of this formula, one built by analogy with a form of AgTa₃O₈, in space group P2_1/c."]}, "run_times": {"this_property": ["G₀W₀@r²SCAN quasiparticle energies with their ground state (24 atoms, 2×2×2 k-mesh, 719 bands, 100 eV screening cutoff): 25 s on 4 vCPUs (AMD EPYC).", "G₀W₀@r²SCAN quasiparticle energies with their ground state (24 atoms, 3×3×3 k-mesh, 719 bands, 100 eV screening cutoff): 22 s on 16 vCPUs (AMD EPYC).", "r²SCAN single point with band energies, 2 runs (24 atoms, 45 k-points): 9 s (bands at 7 k-points) and 9 s (bands at 2 k-points) on 4 vCPUs (AMD EPYC).", "G₀W₀@r²SCAN quasiparticle energies without the basis correction, with their ground state (24 atoms, 3×3×3 k-mesh, 719 bands, 100 eV screening cutoff): 2.4 min on 4 vCPUs (Intel Xeon).", "G₀W₀@r²SCAN quasiparticle energies with the basis correction, with their ground state (24 atoms, 3×3×3 k-mesh, 485 bands, 100 eV screening cutoff): 2.8 min on 4 vCPUs (Intel Xeon).", "r²SCAN+SOC single point with band energies (24 atoms, 45 k-points, with a search for the band edges over many further k-points): 32 s on 16 vCPUs (AMD EPYC).", "Together these used 38 vCPU-minutes."]}}